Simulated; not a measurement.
{"subject": "Segregation of C to the coincidence interface of Cu(111) with two sheets of graphene", "series": ["Guests at the coincidence interface of Cu(111) with two sheets of graphene, in which the guest changes", "C at the interfaces of Cu (fcc), in which the other material or the faces that meet changes"], "method": "Plane-wave PAW r²SCAN+rVV10, at a cutoff of 450 eV, with no spin–orbit coupling, zero-point energy or entropy. The periodic cell has 136 sites and one guest for every 0.66 nm² of the interface, 8.7 Å from its images. Its size is fixed, and its second interface, whose atoms are held, is 15.5 Å away across the Cu. The learned potential PET-MAD proposed forms at the interface from 64 starts. r²SCAN+rVV10 relaxed 8 of those forms, mostly the likeliest to be lowest. The perfect crystal, in a cell of 108 sites, was searched likewise. The starts had the guest both on sites and in holes, and an atom that it replaces goes to the perfect crystal. A guest beside a vacancy wasn't tried, and a large one may lie lower there. Nor was it tried on the sites of the C or inside that, where it may lie lower. Relaxations ran to 0.015 eV/Å, looser than the program's default, on 6 k-points with a Gaussian smearing of 0.25 eV. Each energy is a single point on 36 k-points, at a smearing of 0.15 eV, with a search for lower electronic states, extrapolated to no smearing. In those the program solves a few k-points and interpolates to the rest, which isn't its default, and the search's trials take a coarser mesh. The other cells' meshes are about as dense. The other methods are such single points on r²SCAN+rVV10's lowest structures, scaled to their own volume of Cu: rev-vdW-DF2 (390 eV, lengths × 1.0138) and RPBE+D4 (390 eV, lengths × 0.998). Neighbours are an element's atoms up to 1.25 times as far as its nearest. A segregation energy is a form's energy less that of the guest's lowest form in the perfect crystal, so a negative one means that the interface binds it. Whether the guest would dissolve or precipitate isn't tested.", "known_errors": "In our tests on 6 cases at interfaces, twice the area moved the lowest segregation energy by 0.04 eV on average (8% of the mean size, and at most 0.11 eV), and the change in the work of separation by 0.07 eV on average (8% of the mean size, and at most 0.18 eV). Harder searches on other potentials found a form over 0.05 eV lower, in the bulk or at the interface, in none of 20 random cases, and on the faces in 4 of 20. None of those tests had a compound wire or SiO2. ", "lab_check": "Too few measurements could be compared to pass or fail our segregation energies at interfaces. Against the only one, a loosely measured enthalpy at Al's interface with Al₂O₃, r²SCAN bound the guest too weakly, by 57% of the measured size.", "clean_interface": {"method": "r²SCAN+rVV10", "surface_cells_of_wire_and_partner": [12, 13], "angle_between_their_shortest_lattice_vectors_deg": 16.1, "wire_strain_percent": 0, "partner_principal_strains_percent": [-1.5, -1.5], "wire_thickness_A": 15.5, "partner_thickness_A": 6.6, "wire_atoms_in_a_full_layer": 12, "wire_atoms_added_at_the_interface": 0, "wires_outer_layers": [{"atoms": 12, "spacing_from_the_partners_first_layer_A": 3.26}], "pairs_across_the_interface": {"Cu-C": {"shortest_A": 3.28}}, "work_of_separation_J_m2": 0.49, "work_of_parting_one_layer_within_the_wire_J_m2": 3.25, "found_by": "learned potentials' searches over translations and the number of the wire's atoms, with the lowest forms relaxed in r²SCAN+rVV10. The orientation and termination were chosen, and the interface was kept sharp."}, "in_the_perfect_crystal": [{"form": "interstitial", "r²SCAN+rVV10": {"nearest_site_of_the_clean_cell_A": 1.78, "guest_to_neighbours_A": {"Cu": [1.9, 1.9, 1.9, 1.9, 1.9, 1.9]}, "guest_Voronoi_volume_A3": 6.9, "largest_move_of_the_host_A": 0.12, "guest_Bader_charge_e": -1.0, "guest_Hirshfeld_moment_muB": 0.0}, "rev-vdW-DF2": {"guest_Hirshfeld_moment_muB": 0.0}, "RPBE+D4": {"guest_Hirshfeld_moment_muB": 0.0}}, {"form": "in place of Cu", "r²SCAN+rVV10": {"site_without_the_guest": {"neighbours": "12 Cu at a mean 2.52 Å", "Voronoi_volume_A3": 11.3}, "guest_off_that_site_A": 1.48, "guest_to_neighbours_A": {"Cu": [1.89, 1.89, 1.89, 1.89, 2.08]}, "guest_Voronoi_volume_A3": 9.7, "largest_move_of_the_host_A": 0.09, "guest_Bader_charge_e": -0.88, "guest_Hirshfeld_moment_muB": 0.0, "above_the_lowest_eV": 1.05}}], "at_the_interface": [{"form": "interstitial, 2.4 Å from the plane", "such_places_per_nm2": 1.52, "r²SCAN+rVV10": {"nearest_site_of_the_clean_cell_A": 1.61, "guest_to_neighbours_A": {"Cu": [1.87, 1.87, 1.87, 1.98, 1.98, 1.98]}, "guest_Voronoi_volume_A3": 7.2, "largest_move_of_the_host_A": 0.26, "guest_Bader_charge_e": -1.0, "guest_Hirshfeld_moment_muB": 0.0, "segregation_energy_eV": -0.25}, "rev-vdW-DF2": {"guest_Hirshfeld_moment_muB": 0.0}, "RPBE+D4": {"guest_Hirshfeld_moment_muB": 0.0}}, {"form": "interstitial, 2.4 Å from the plane", "such_places_per_nm2": 4.56, "r²SCAN+rVV10": {"nearest_site_of_the_clean_cell_A": 1.61, "guest_to_neighbours_A": {"Cu": [1.87, 1.87, 1.87, 1.98, 1.98, 1.98]}, "guest_Voronoi_volume_A3": 7.2, "largest_move_of_the_host_A": 0.26, "guest_Bader_charge_e": -1.0, "guest_Hirshfeld_moment_muB": 0.0, "segregation_energy_eV": -0.24}}, {"form": "interstitial, 2.4 Å from the plane", "such_places_per_nm2": 1.52, "r²SCAN+rVV10": {"nearest_site_of_the_clean_cell_A": 1.62, "guest_to_neighbours_A": {"Cu": [1.87, 1.87, 1.87, 1.98, 1.98, 1.98]}, "guest_Voronoi_volume_A3": 7.2, "largest_move_of_the_host_A": 0.25, "guest_Bader_charge_e": -1.0, "guest_Hirshfeld_moment_muB": 0.0, "segregation_energy_eV": -0.24}}, {"form": "interstitial, 2.4 Å from the plane", "such_places_per_nm2": 1.52, "r²SCAN+rVV10": {"nearest_site_of_the_clean_cell_A": 1.61, "guest_to_neighbours_A": {"Cu": [1.87, 1.87, 1.87, 1.98, 1.98, 1.98]}, "guest_Voronoi_volume_A3": 7.2, "largest_move_of_the_host_A": 0.26, "guest_Bader_charge_e": -1.0, "guest_Hirshfeld_moment_muB": 0.0, "segregation_energy_eV": -0.23}}, {"form": "interstitial, 4.7 Å from the plane", "such_places_per_nm2": 4.56, "r²SCAN+rVV10": {"nearest_site_of_the_clean_cell_A": 1.75, "guest_to_neighbours_A": {"Cu": [1.9, 1.9, 1.9, 1.9, 1.9, 1.9]}, "guest_Voronoi_volume_A3": 6.9, "largest_move_of_the_host_A": 0.16, "guest_Bader_charge_e": -1.01, "guest_Hirshfeld_moment_muB": 0.0, "segregation_energy_eV": 0.11}}, {"form": "in place of Cu, 2.0 Å from the plane", "such_places_per_nm2": 4.56, "r²SCAN+rVV10": {"site_without_the_guest": {"neighbours": "9 Cu at a mean 2.51 Å and 8 C at a mean 3.72 Å", "Voronoi_volume_A3": 14.2}, "guest_off_that_site_A": 0.9, "guest_to_neighbours_A": {"Cu": [1.93, 2.0, 2.01, 2.08, 2.18]}, "guest_Voronoi_volume_A3": 11.7, "largest_move_of_the_host_A": 0.33, "guest_Bader_charge_e": -0.9, "guest_Hirshfeld_moment_muB": 0.0, "segregation_energy_eV": 0.41}}], "lowest_form": {"segregation_energy_eV": {"r²SCAN+rVV10": -0.25, "rev-vdW-DF2": -0.19, "RPBE+D4": -0.31}, "agreement": "The methods agree on the sign. In r²SCAN+rVV10, rev-vdW-DF2 and RPBE+D4 the interface binds the guest. They span 0.12 eV, or 39% of the largest."}, "cohesion": {"method": "The cell is parted between its two materials by 13 Å of vacuum, with a dipole correction, and relaxed. The change in the work of separation is the guest's energy on the faces less that in its lowest form at the interface (Rice and Wang's measure), so a positive one strengthens it and a negative one embrittles it. This is ideal brittle parting, with no plasticity, and it matters only as far as the guest gathers there. r²SCAN+rVV10 relaxed 8 of the potential's forms on the faces. The two materials stay joined at the cell's second interface.", "lab_check": "This sort missed its lab check, of the sign of a guest's effect on adhesion. With the guest in the lowest form that counted on either face, r²SCAN (in some cases r²SCAN+rVV10) had the right sign in 12 of 13 cases where it lowers a measured adhesion, and in 6 of 11 where it raises one (3 of 11 before we found values on oxides' faces unsound, and stopped counting them). With the guest kept on the wire's face those were 9 of 13 and 9 of 11. Most of the measurements are loose, and a bare face can be far more reactive than a real one.", "doubts": ["Some of these results are doubtful; see the notes after them."], "with_the_guest_on_the_face_of_the_wire": {"form": "added, 0.7 Å beneath the outermost plane of the face of Cu", "r²SCAN+rVV10": {"guest_to_neighbours_A": {"Cu": [1.87, 1.87, 1.87, 1.98, 1.98, 1.98]}, "guest_Voronoi_volume_A3": 7.2, "largest_move_of_the_host_A": 0.28, "guest_Bader_charge_e": -1.0, "guest_Hirshfeld_moment_muB": 0.0, "change_in_work_function_eV": 0.02, "segregation_energy_eV": -0.28}, "rev-vdW-DF2": {"guest_Hirshfeld_moment_muB": 0.0}, "RPBE+D4": {"guest_Hirshfeld_moment_muB": 0.0}, "change_in_work_of_separation_eV_per_guest": {"r²SCAN+rVV10": -0.03, "rev-vdW-DF2": -0.02, "RPBE+D4": 0.02}, "at_this_coverage": {"r²SCAN+rVV10": {"J_m2": -0.01, "percent_of_the_clean_work": -1.5}}, "agreement": "In r²SCAN+rVV10, rev-vdW-DF2 and RPBE+D4 the value is within 0.05 eV of zero."}, "with_the_guest_on_the_face_of_the_other_material": {"form": "added, 1.8 Å beyond the outermost plane of the face of C", "r²SCAN+rVV10": {"guest_to_neighbours_A": {"C": [1.51, 1.51]}, "largest_move_of_the_host_A": 0.5, "guest_Bader_charge_e": -0.06, "guest_Hirshfeld_moment_muB": 0.43, "change_in_work_function_eV": 1.44, "segregation_energy_eV": 4.05}, "rev-vdW-DF2": {"guest_Hirshfeld_moment_muB": 0.31}, "RPBE+D4": {"guest_Hirshfeld_moment_muB": 0.33}, "change_in_work_of_separation_eV_per_guest": {"r²SCAN+rVV10": 4.3, "rev-vdW-DF2": 4.1, "RPBE+D4": 4.04}, "at_this_coverage": {"r²SCAN+rVV10": {"J_m2": 1.05, "percent_of_the_clean_work": 213.5}}, "agreement": "The methods agree on the sign. In r²SCAN+rVV10, rev-vdW-DF2 and RPBE+D4 it raises the work of this parting, which isn't the easiest. They span 0.26 eV, or 6% of the largest."}, "notes_on_the_results": {"doubts": ["In r²SCAN+rVV10, on the faces, the final single point has forces of up to 0.59 eV/Å, so the form may lie somewhat lower."]}}, "structure": {"about": "The lowest form at the interface, relaxed in r²SCAN+rVV10, in Å, from the guest outwards. The interface is normal to z.", "cell": [[7.552, 4.36, 0.0], [-7.552, 4.36, 0.0], [0.0, 0.0, 22.1]], "atoms": "C 0.00 0.00 0.00; Cu 1.43 0.82 0.88; Cu -1.43 0.83 0.87; Cu 0.00 -1.65 0.88; Cu -1.27 -0.73 -1.33; Cu 0.00 1.47 -1.33; Cu 1.27 -0.74 -1.33; Cu -2.52 -1.46 0.73; Cu 0.00 2.91 0.73; Cu 2.52 -1.46 0.73; Cu 2.54 1.47 -1.31; Cu -2.54 1.47 -1.31; Cu 0.00 -2.94 -1.31; Cu 0.00 0.00 -3.40; Cu -3.83 0.75 0.72; Cu 3.83 0.75 0.73; C 0.00 0.04 4.01; Cu 3.77 -0.71 -1.32; Cu 1.27 3.62 -1.33; Cu -2.50 -2.91 -1.32; Cu -1.27 3.62 -1.32; Cu -3.77 -0.72 -1.33; Cu 2.50 -2.91 -1.33; Cu 2.52 0.00 -3.37; Cu 1.26 2.18 -3.37; Cu -1.26 2.18 -3.37; Cu 1.25 -2.18 -3.37; Cu -1.26 -2.18 -3.37; Cu -2.52 0.00 -3.37; C -0.39 -1.31 4.01; C 1.35 0.37 4.01; C -0.97 1.04 4.01; C 0.58 -2.31 4.01; C -1.74 -1.64 4.01; C 2.32 -0.64 4.01; C -2.32 0.71 4.01; C 1.74 1.71 4.01; C -0.58 2.38 4.01; C 1.94 -1.98 4.01; C -2.71 -0.64 4.02; C 0.77 2.72 4.02; Cu -4.99 -1.42 0.72; Cu 4.99 -1.42 0.73; C 0.19 -3.65 4.02; C -2.13 -2.98 4.01; C 3.68 -0.30 4.01; C -3.29 1.71 4.02; C 3.10 2.05 4.02; C -1.55 3.39 4.01; Cu 0.00 4.35 -3.36; Cu 3.77 -2.18 -3.36; Cu 3.77 2.18 -3.36; Cu 1.26 0.73 -5.43; Cu -1.26 0.73 -5.43; Cu 0.00 -1.46 -5.43; C -4.07 -0.97 4.02; C 4.07 1.04 4.01; Cu 5.03 0.00 -3.37; Cu -5.04 0.00 -3.37; Cu 0.00 2.91 -5.42; Cu 2.52 -1.46 -5.42; Cu -2.52 -1.45 -5.42; C 4.65 -1.31 4.01; C -4.65 1.38 4.02; Cu -6.29 0.67 0.72; Cu 6.29 0.67 0.73; C -5.04 0.04 4.02; Cu 3.78 0.73 -5.42; Cu -3.78 0.73 -5.42; C 1.35 0.33 7.29; C 0.38 1.34 7.29; C -0.98 1.00 7.29; C 0.96 -1.01 7.29; C -0.40 -1.35 7.29; C -1.36 -0.34 7.29; Cu 5.03 -1.45 -5.42; Cu -5.03 -1.45 -5.42; C 6.39 0.37 4.01; C -6.39 -0.30 4.02; Cu 0.00 1.45 -7.48; Cu 1.26 -0.73 -7.48; Cu -1.26 -0.73 -7.48; C 2.70 0.67 7.29; C -1.95 2.01 7.29; C 0.77 2.68 7.29; C -0.78 -2.69 7.29; C 1.93 -2.02 7.29; C -2.72 -0.68 7.29; Cu 2.52 1.45 -7.47; Cu -2.52 1.45 -7.47; Cu -0.01 -2.91 -7.47; C 3.67 -0.34 7.28; C -1.56 3.35 7.28; C 3.09 2.01 7.29; C 3.28 -1.68 7.29; C -0.20 3.68 7.29; C -2.14 -3.02 7.28; C 2.12 3.01 7.29; C 0.19 -3.69 7.29; C -3.30 1.67 7.29; C -3.11 -2.02 7.29; C 1.54 -3.36 7.29; C -3.69 0.33 7.29; Cu 6.29 0.72 -5.42; Cu -6.30 0.72 -5.42; Cu 3.77 -0.73 -7.47; Cu -1.27 3.63 -7.47; Cu 1.26 3.63 -7.47; Cu -3.78 -0.73 -7.47; C 5.03 -0.01 7.28; C -5.04 -0.01 7.29; Cu 5.03 1.45 -7.47; Cu -5.04 1.45 -7.47; Cu -0.01 -0.01 -9.52; Cu 2.51 0.00 -9.52; Cu 1.25 2.17 -9.52; Cu -1.27 2.17 -9.52; Cu 1.25 -2.19 -9.52; Cu -1.27 -2.19 -9.52; Cu -2.53 0.00 -9.52; Cu -0.01 4.35 -9.51; Cu 3.76 -2.18 -9.51; Cu 3.77 2.18 -9.51; Cu 1.25 0.72 10.55; Cu -1.27 0.72 10.55; Cu -0.01 -1.46 10.55; Cu 5.03 -0.01 -9.52; Cu -5.04 -0.01 -9.52; Cu -0.01 2.90 10.55; Cu 2.51 -1.46 10.55; Cu -2.53 -1.46 10.55; Cu 2.51 2.90 10.55; Cu 1.25 -3.64 10.55; Cu 3.77 0.72 10.56; Cu -3.78 0.72 10.55; Cu -2.52 2.90 10.56; Cu 6.28 0.72 10.56"}, "run_times": ["r²SCAN+rVV10 stresses of the perfect crystal, for its lattice, in the DFT code (1 atoms): 5 s on 16 vCPUs (AMD EPYC).", "relaxations with the learned potential PET-MAD, which propose the guest's sites, 4 runs (108 to 136 atoms): 131 to 348 s each on 16 vCPUs (AMD EPYC, Intel Xeon).", "r²SCAN+rVV10 relaxation, 26 runs (108 to 137 atoms): 95 to 4,506 s each on 8 vCPUs (AMD EPYC, Intel Xeon).", "r²SCAN+rVV10 single point, with a search for lower electronic states, in the DFT code, 13 runs (108 to 137 atoms): 357 to 2,211 s each on 16 vCPUs (AMD EPYC, AMD EPYC 9755, Intel Xeon).", "rev-vdW-DF2 stresses of the perfect crystal, for its lattice, in the DFT code (1 atoms): 6 s on 16 vCPUs (AMD EPYC).", "rev-vdW-DF2 single point, with a search for lower electronic states, in the DFT code, 2 runs (108 to 109 atoms): 392 to 812 s each on 8 vCPUs (AMD EPYC, Intel Xeon).", "RPBE+D4 stresses of the perfect crystal, for its lattice, in the DFT code (1 atoms): 6 s on 16 vCPUs (AMD EPYC).", "RPBE+D4 single point, with a search for lower electronic states, in the DFT code, 2 runs (108 to 109 atoms): 452 to 629 s each on 8 vCPUs (AMD EPYC).", "rev-vdW-DF2 single point, with a search for lower electronic states, in the DFT code, 4 runs (136 to 137 atoms): 227 to 1,461 s each on 16 vCPUs (AMD EPYC, Intel Xeon Platinum 8375C, Intel Xeon Platinum 8488C).", "RPBE+D4 single point, with a search for lower electronic states, in the DFT code, 4 runs (136 to 137 atoms): 257 to 1,040 s each on 16 vCPUs (AMD EPYC, Intel Xeon, Intel Xeon Platinum 8488C).", "rev-vdW-DF2 single point, with a search for lower electronic states, in the DFT code (136 atoms): 24 s on one H200.", "RPBE+D4 single point, with a search for lower electronic states, in the DFT code (136 atoms): 29 s on one H200."]}